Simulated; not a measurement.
{"formula": "DyPdBi", "space_group": "F-43m", "property": "point defect", "of": {"defect": "Bi vacancy"}, "method": {"name": "HSE06 supercell at one k-point, with the atoms held where r²SCAN left them after a search in PBEsol, and corrected for its size", "program": "VASP 6.6.1, with our DFT code for the band gap and the permittivities, and pydefect 0.10.1 for the correction", "known_error": "This sort of defect wasn't checked systematically, but donors' levels deeper than 0.1 eV were 0.3 eV from measured ones on average, and anion vacancies' 0.5 eV; those tests had no host whose gap r²SCAN closes."}, "notes": ["Charges from +3 to −1 were calculated, in a supercell of 48 atoms whose images lie 11.5 Å apart. There, at one mean-value k-point, away from Γ, VASP relaxed eleven defect structures with PBEsol, and then, with r²SCAN, the best at each charge that the defect held. A relaxation stops, often at its first step in the second functional, once it is predicted to gain under 4 meV more in the first or 8 meV in the second, and that gain is counted. One that runs out of steps may have up to 50 meV left. The size correction (after Kumagai and Oba) uses a static permittivity of 20, from our DFT code's perturbation theory with r²SCAN. That functional gives this crystal a direct gap of only 0.09 eV, so the permittivity is a rough one, from a coarse k-mesh that avoids the points of high symmetry.", "This method has missed carriers that trap themselves on low-spin Co in its oxides, so it may miss one on Pd here, and a level near a band edge may in truth be deeper.", "The remaining notes are on the crystal's structure and ground state.", "Dy is calculated as trivalent, with its 4f electrons held in the core, so their moment and levels are left out. Its PAW file is pslibrary's, regenerated with an added f projector that was set by agreement with VASP.", "Without spin–orbit coupling, the gap in r²SCAN of a compound of Pb, Bi or Po can be far wider than the real one, as it is in PbTe and Bi₂Te₃.", "The ground state's values with spin–orbit coupling are our DFT code's without it, plus the changes that VASP finds in r²SCAN, since our DFT code can't add it with our PAW files that hold 4f electrons in the core."], "caution": "Some of these results are doubtful; see the notes after them.", "structure": {"cell": {"a": 6.668}, "sites": [["Dy", "4a", 0, 0, 0], ["Pd", "4c", 0.25, 0.25, 0.25], ["Bi", "4b", 0.5, 0.5, 0.5]], "relaxed_in": "r²SCAN", "starting_structure": "a calculated one from the Materials Project"}, "values": {"host_band_gap_eV": 0.24}, "ground_state": {"method": "r²SCAN", "program": "our DFT code", "energy_above_hull_meV_per_atom": 0, "magnetic_order_without_4f_moments": "none"}, "notes_on_the_results": {"notes": ["VASP then ran HSE06 on three of the defect's structures and on the perfect cell, with the atoms held. Those are the states that were stable in r²SCAN or might become so, and the hybrid hasn't tested any other charge. The valence-band top is the perfect cell's highest level, moved by r²SCAN's step from its k-point to the true top, and the gap of 0.2 eV is HSE06's by our DFT code. Spin–orbit coupling is left out, and may narrow that gap by up to about 1 eV. The 4f electrons of Dy are held in the core, so any band edge, level or trapping that they would bring is left out.", "A carrier is widely spread in the hybrid. In so small a cell its exchange with itself and the size correction then make its level too deep, so that isn't settled.", "As the Fermi level rises through the gap, the defect's charge goes from +1 to 0. (+1/0) isn't settled, and came out 0.16 eV above the valence-band top and 0.08 eV below the conduction-band bottom. No negative state was found to be stable in the gap (though the crossing (0/−1) lies only 0.12 eV inside the conduction band).", "Counting from the valence-band top, the study from r²SCAN's energies, in the same gap, has (+1/0) at 0.12 eV.", "At a charge of +1, its 4 nearest Pd (at first 2.89 Å away) move about 0.1 Å outwards, and its 6 nearest Dy (at first 3.33 Å away) move by under 0.05 Å on average. At a charge of 0, with one unpaired electron and 58% of the atoms' spin on six Dy and one Pd, its 4 nearest Pd (at first 2.89 Å away) move about 0.1 Å outwards, and its 6 nearest Dy (at first 3.33 Å away) move about 0.05 Å inwards.", "At a charge of 0 a carrier has a wide orbital, which in so small a cell gains up to 0.11 eV too much by exchange with itself, so it may be bound that much less."]}, "run_times": {"this_property": ["Our DFT code, r²SCAN single point, 2 runs (3 atoms): 4 s (5×5×5 k-mesh) and 13 s (14×14×14 k-mesh) on 4 vCPUs (AMD EPYC).", "Our DFT code, HSE06 single point (3 atoms, 6×6×6 k-mesh): 9 s on 16 vCPUs (AMD EPYC).", "Our DFT code, HSE06 single point with band energies, 3 runs (3 atoms, 6×6×6 k-mesh, bands at 2 k-points): 20 to 24 s each on 16 vCPUs (AMD EPYC), summing to 65 s.", "Our DFT code, r²SCAN single point with band energies (3 atoms, 6×6×6 k-mesh, bands at 4 k-points): 4 s on 4 vCPUs (AMD EPYC).", "Our DFT code, r²SCAN DFPT permittivity and Born charges with their ground state (3 atoms, 5×5×5 k-mesh): 43 s on 4 vCPUs (AMD EPYC).", "Our DFT code, r²SCAN DFPT Γ-point phonons with their ground state (3 atoms, 5×5×5 k-mesh): 58 s on 4 vCPUs (AMD EPYC).", "pydefect, finite-size charge corrections, 16 runs: 2 to 7 s each on 4 vCPUs, summing to 52 s.", "Its runs, timed or not, include those on the perfect crystal, and the semilocal search for the defect's structures."]}}